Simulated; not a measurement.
{"formula": "Sr4Fe4O11", "space_group": "Cmmm", "property": "surface energy and band edges", "of": {"face": "(1 1 0)", "terminations": ["half a plane of O, with SrFe at 0.66 Å beneath it as cut", "half a plane of O, with SrFeO at 0.99 Å and 2 O at 1.51 Å beneath it as cut"]}, "method": {"name": "r²SCAN+U (U = 2.5 eV on Fe) on a slab", "program": "dft"}, "notes": ["The cut leaves half of one plane on each side, and a face that ends in a whole plane can have very different values.", "The cut breaks 24.5 Sr–O (2.60 to 2.98 Å) and 8.2 Fe–O (1.86 to 2.04 Å) bonds per nm², for the two new faces together.", "The slab's two sides differ, so its energy and stress are their means, and any pair of numbers is in the order of the terminations.", "With a U, the d or f electrons at a face may have several states, and no other was sought.", "The slab is bare and stoichiometric. A learned potential (PET-OMat) chose its cut.", "The remaining notes are on the crystal's structure and ground state.", "In our tests on oxides, the gap in r²SCAN with a U missed measured ones by 0.5 eV on average, and was about as often too wide as too narrow.", "r²SCAN+U can choose the wrong magnetic order, or give one to a crystal that really has none."], "caution": "Some of these results are doubtful; see the notes after them.", "structure": {"cell": {"a": 7.689, "b": 10.996, "c": 5.48}, "sites": [["Sr", "2a", 0, 0, 0], ["Sr", "2b", 0.5, 0, 0], ["Sr", "4j", 0, 0.2589, 0.5], ["Fe", "4e", 0.25, 0.25, 0], ["Fe", "4h", 0.2529, 0, 0.5], ["O", "2c", 0.5, 0, 0.5], ["O", "4i", 0, 0.271, 0], ["O", "16r", 0.2237, 0.1195, 0.2628]], "relaxed_in": "r²SCAN+U (U = 2.5 eV on Fe)", "starting_structure": "a measured one from the Crystallography Open Database", "slab": {"atoms": 114, "thickness_A": 18.9, "surface_cell": {"a": 5.48, "b": 13.42, "gamma": 90.0}}}, "values": {"mean_surface_energy_J_per_m2": null, "ionisation_energy_eV": null, "electron_affinity_eV": null}, "ground_state": {"method": "r²SCAN+U", "program": "dft", "energy_above_hull_meV_per_atom": 0, "magnetic_order": "antiferromagnetic"}, "notes_on_the_results": {"notes": ["Those differ slightly, which adds to the error of any difference between the runs, and can by itself fail a check.", "As cut, the slab has an electric field inside, from a polar cut or from charge that passes between its sides, and it wasn't relaxed. Another termination of this face needn't have one. Such a field tilts a slab's levels, and makes its energy depend on its thickness. So its figures are unreliable, and none is given as a value."], "on_the_method": {"known_error": "None applies, since it gives no value."}}, "run_times": {"this_property": ["The learned potential PET-OMat, first guess at the structure, which DFT may not use (38 atoms): 12 s on 4 vCPUs (Intel Xeon).", "The learned potential PET-OMat, screening and relaxations of candidate slabs, 8 runs: from 7 s (at most 96 atoms) to 6.1 min (at most 200 atoms, 8 faces) on 16 vCPUs, summing to 18 min.", "r²SCAN+U single point, 21 runs (spin-polarised): from 19 s (38 atoms, 9 k-points, cell with vacuum) to 24 min (190 atoms, 9 k-points, cell with vacuum) on 16 vCPUs, summing to 2.5 h.", "r²SCAN+U single point, 4 runs (spin-polarised, cell with vacuum): from 14 min (114 atoms, 50 k-points) to 39 min (190 atoms, 32 k-points) on 32 vCPUs, summing to 1.7 h.", "r²SCAN+U relaxation in a fixed cell, 10 runs (spin-polarised): from 2.5 min (38 atoms, 72 k-points, 5 steps) to 23 min (190 atoms, 6 k-points, cell with vacuum, 6 steps) on 16 vCPUs, summing to 97 min.", "r²SCAN+U relaxation in a fixed cell (190 atoms, 12 k-points, spin-polarised, cell with vacuum, 7 steps): 23 min on 32 vCPUs (AMD EPYC).", "HSE06 single point with band energies (38 atoms, 16 k-points, bands at 2 k-points, spin-polarised): 54 s on 16 vCPUs (AMD EPYC).", "r²SCAN+U single point with band energies (38 atoms, 16 k-points, bands at 1 k-point, spin-polarised): 34 s on 4 vCPUs (AMD EPYC).", "r²SCAN+U single point with band energies, 3 runs (spin-polarised): from 26 s (38 atoms, 54 k-points, bands at 1 k-point) to 41 min (190 atoms, 8 k-points, bands at 17 k-points, cell with vacuum) on 16 vCPUs, summing to 46 min.", "HSE06 single point, out of memory (114 atoms, 6 k-points, spin-polarised, cell with vacuum): 1.8 min on 16 vCPUs (Intel Xeon).", "r²SCAN+U single point, with its SCF unconverged (190 atoms, 9 k-points, spin-polarised, cell with vacuum): 2.2 h on 32 vCPUs (AMD EPYC).", "r²SCAN+U single point, out of memory, 2 runs (190 atoms, spin-polarised, cell with vacuum): 26 s (9 k-points) and 26 s (30 k-points) on 32 vCPUs (Intel Xeon).", "r²SCAN+U single point (190 atoms, 9 k-points, spin-polarised, cell with vacuum): 6.4 h on 32 vCPUs (Intel Xeon).", "HSE06 single point (38 atoms, 9 k-points, spin-polarised, cell with vacuum): 37 min on 16 vCPUs (Intel Xeon).", "HSE06 single point (114 atoms, 6 k-points, spin-polarised, cell with vacuum): 11 h on 32 vCPUs (Intel Xeon).", "Together these used 786 vCPU-hours.", "These runs were for 5 cuts of its faces together."]}}